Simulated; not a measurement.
{"formula": "Sr2Ag2Sn3", "space_group": "C2/m", "property": "optical response and colour of a metal", "method": {"name": "r²SCAN", "program": "dft", "known_error": "In our tests on 21 metals, its reflectance near 633 nm missed the measured one by 4 percentage points in the median, but by 19 to 28 in copper, TiN and AuAl₂, and in an earlier test by 38 in VN."}, "notes": ["The spectrum is that of independent particles, without local fields or spin–orbit coupling. The free electrons' damping isn't calculated, but taken as 0.1 eV. The transitions between bands are smeared by 0.1 eV, and their lifetimes, which would smooth peaks and dips, are left out.", "A reflectance is a flat surface's at normal incidence, and the colour is that of its mirror reflection in daylight. They and ε are means over polarisations. The film is free-standing and has that mean ε, and the sunlight is AM1.5G. The sphere is far smaller than the wavelength, and a value for a range is a mean over photon energy.", "r²SCAN puts the filled d bands of Ag too high, so any transitions from them begin too low, in a true metal by some tenths of an eV.", "The lowest plasmon is taken as the first energy at which ε₁ rises through zero with an ε₂ under 2, or under 5 if that zero is sharp. The strongest peak of energy loss can lie far higher. Over 8 eV ε₁ often grazes zero, so the plasmon can be many eV wide, and another zero could have counted. Its energy hasn't been tested against measurement."], "structure": {"cell": {"a": 11.549, "b": 4.684, "c": 7.717, "beta": 113.19}, "sites": [["Sr", "4i", 0.3506, 0, 0.2166], ["Ag", "4i", 0.3552, 0, 0.7457], ["Sn", "2a", 0, 0, 0], ["Sn", "4i", 0.1089, 0, 0.4445]], "relaxed_in": "r²SCAN", "starting_structure": "a calculated one from the Alexandria database"}, "values": {"unscreened_plasma_energy_of_free_electrons_eV": 3.9, "least_unscreened_plasma_energy_over_polarisations_eV": 3.76, "polarisation_of_plasmon_and_onset": "none, as they are those of the mean ε", "lowest_plasmon_eV": 11.58, "interband_onset_eV": null, "reflectance_percent": {"450 nm": 53, "550 nm": 57, "633 nm": 58, "650 nm": 59}, "permittivity_at_633_nm": {"ε1": -5.8, "ε2": 17}, "interband_ε2": {"0.5 eV": 57, "0.75 eV": 38, "1 eV": 33, "1.25 eV": 25, "1.5 eV": 21, "2 eV": 16, "3 eV": 10, "5 eV": 5.1}, "plasmonic_quality_−ε1/ε2_at_633_nm": 0.34, "colour_CIELAB": {"L*": 80, "a*": 1, "b*": 4, "C*": 4}, "sunlight_absorbed_by_an_opaque_piece_percent": 41, "daylight_through_a_10_nm_film_percent": 29, "width_of_hyperbolic_range_eV": 0.0, "absorption_of_a_small_sphere_in_water_um2_per_um3": {"400 to 700 nm": 19, "700 to 1350 nm": 6.1}, "mean_interband_ε2_from_800_to_2500_nm": 33}, "ground_state": {"method": "r²SCAN", "program": "dft", "energy_above_hull_meV_per_atom": 122, "magnetic_order": "none"}, "notes_on_the_results": {"notes": ["The free electrons' plasma energy is 3.90 eV (4.1 at 52° from c, 3.8 along b and 3.8 at 28° from a). With the transitions between bands, the lowest plasmon lies at 11.58 eV, where the mean ε₁ rises through zero and ε₂, with the free electrons' part, is 0.53.", "The mean ε₂ of the transitions between bands is already over 1 at 0.3 eV, the lowest energy that is looked at, so no onset is given. A clear window, in which it stays under 1 just above the plasmon, is looked for only where the plasmon lies under 5 eV.", "At 633 nm, by axis, ε is −17 + 19i perpendicular to the ab plane, −1.4 + 16i along a and 1.3 + 16i along b. Depending on the polarisation, the reflectance runs from 49 to 73%, a contrast of 24 points.", "The absorption of a small sphere of it in water has no strong, clear peak between 0.5 and 5 eV, but rises to 106 μm² per μm³ by 5 eV. The sphere's plasmon needs ε₁ near −3.5 and a small ε₂.", "From 1.28 eV to 2.10 eV, ε₁ is negative for one polarisation and positive for another, and that is the widest of several such stretches. But to count as hyperbolic it has to be larger in size than ε₂ in both, and no such range is 0.05 eV wide. Within that stretch it comes nearest at 1.60 eV, where ε is −19 + 29i at 41° from c and 4.4 + 18i at 18° from a.", "The remaining notes are on the crystal's structure and ground state.", "Another structure of this formula, one from Alexandria in space group Cmcm, lies 113 meV per atom below the crystal."]}, "run_times": {"this_property": ["r²SCAN single point with independent-particle optics (7 atoms, 384 k-points, 114 bands, k·p interpolation between the k-points): 4.2 min on 4 vCPUs (Intel Xeon)."]}}